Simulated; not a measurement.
{"formula": "Ta3V4Sn", "space_group": "P4/mmm", "property": "magnetic ground state among collinear orders", "method": {"name": "r²SCAN", "program": "dft", "known_error": "On metals of V to Ni other than oxides and halides in our tests, it told rightly whether a magnet has a net moment or is an antiferromagnet in 82 of 96, made strong magnets' net moments 14% too large on average, and gave moments to 13 of 22 that have no magnetic order. Its competing phases and elements may have used any of our builds. Put on one zero, their energies agreed within 0.13 meV per atom in nine of ten, but about one magnetic run in fifty ended in another state."}, "notes": ["The moments are spins alone, and a site's is that within a sphere whose radius is about 0.4 of its atom's shortest bond.", "The values with spin–orbit coupling rest on a further run, with no atom moved and the spins started along c. All the others leave it out.", "Plain r²SCAN's moments in the antiferromagnetic metals that we tested were about right where the measured ones are large, but 1 to 2 μB too high where those are about 2 μB or less. Plain r²SCAN also gives moments, small or large, to many metals that have no magnetic order."], "caution": "Some of these results are doubtful; see the notes after them.", "values": {"magnetic_order": "antiferromagnetic", "kind_of_order_is_decided_in_this_method": true, "net_moment_μB_per_formula_unit": 0.0, "site_moments_μB": {"V": [1.29, -1.29]}, "with_spin_orbit": {"sizes_of_spin_moments_μB": {"V": 1.28}}, "without_it_on_the_same_k_points": {"sizes_of_spin_moments_μB": {"V": 1.29}}, "list_of_orders": [{"order": "the ground state's order (spins opposed in all of the V–V pairs at 2.97 Å, all at 3.19 Å and none at 3.33 Å)", "energy_meV_per_magnetic_atom": -70}, {"order": "spins opposed in all of the V–V pairs at 2.97 Å, all at 3.19 Å and all at 3.33 Å", "energy_meV_per_magnetic_atom": -51}, {"order": "spins opposed in none of the V–V pairs at 2.97 Å, all at 3.19 Å and all at 3.33 Å (0.8 μB on V)", "energy_meV_per_magnetic_atom": -9.5}, {"order": "spins opposed in none of the V–V pairs at 2.97 Å, all at 3.19 Å and none at 3.33 Å (0.7 μB on V)", "energy_meV_per_magnetic_atom": -9.5}, {"order": "parallel spins (0.4 μB on V)", "energy_meV_per_magnetic_atom": 0}]}, "structure": {"cell": {"a": 4.517, "c": 6.37}, "sites": [["Ta", "1a", 0, 0, 0], ["Ta", "1b", 0, 0, 0.5], ["Ta", "1c", 0.5, 0.5, 0], ["V", "4i", 0, 0.5, 0.2381], ["Sn", "1d", 0.5, 0.5, 0.5]], "relaxed_in": "r²SCAN", "starting_structure": "a calculated one from the Alexandria database"}, "ground_state": {"method": "r²SCAN", "program": "dft", "energy_above_hull_meV_per_atom": 55}, "notes_on_the_results": {"notes": ["By their coarse meshes of k-points, the list's energies can be several meV off.", "Spins are opposed in all of the V–V pairs at 3.03 Å and in all at 3.19 Å.", "This is the lowest state found from 15 collinear starts. The list's distances and energies, per V, are from rougher runs with fewer k-points, on the structure relaxed from parallel spins. With the two compared states relaxed and with the full k-points, this state lies 75 meV per V below parallel spins. The list leaves out further states, from −7.9 up."]}}